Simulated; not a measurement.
{"formula": "In6GaSn", "space_group": "P-1", "property": "relaxed structure and formation energy", "method": {"name": "r²SCAN", "program": "dft", "known_error": "On alloys and other crystals with few anions or none in our tests, it missed measured formation enthalpies by 0.05 eV per atom and volumes by 1.5% on average. Its competing phases and elements may have used any of our builds. Put on one zero, their energies agreed within 0.13 meV per atom in nine of ten, but about one magnetic run in fifty ended in another state."}, "notes": ["DFT took every step of the relaxation. No distortion of lower symmetry was looked for, except any that an order of spins or orbitals brings, so the crystal may be unstable against one.", "The hull is built from a list of measured and predicted phases of these elements, in the same method. Most of those were relaxed by a learned potential and then loosely by DFT, which in a few left the potential's cell as it was.", "The states at the Fermi level are averaged over about 0.1 eV.", "A label such as In1 counts that element's sites, in the structure's order.", "The formation energy is relative to tetragonal In, α-Ga and grey Sn.", "Our list of phases has no other structure of this formula, so none was compared.", "r²SCAN puts grey tin, the reference for Sn, about 0.1 eV per atom too far below white tin, the metal (against the real difference in Mehl et al., arXiv:2010.07168). So a metal's formation energy can be about 0.1 eV too high for each Sn atom, as our fit to measured intermetallics also finds, with a wide scatter. That changes its energy above the hull only where elemental Sn is a competing phase."], "caution": "Some of these results are doubtful; see the notes after them.", "structure": {"cell": {"a": 4.433, "b": 5.45, "c": 8.804, "alpha": 98.77, "beta": 93.87, "gamma": 98.04}, "sites": [["In", "2i", 0.2391, 0.506, 0.8808], ["In", "2i", 0.2547, 0.4972, 0.3729], ["In", "2i", 0.5015, 1.0076, 0.7669], ["Ga", "1a", 0, 0, 0], ["Sn", "1b", 0, 0, 0.5]], "relaxed_in": "r²SCAN", "before_relaxation": {"source": "a calculated one from the Alexandria database", "space_group": "P-1", "cell": {"a": 4.483, "b": 5.854, "c": 8.935, "alpha": 107.91, "beta": 90.93, "gamma": 108.05}, "sites": [["In", "2i", 0.2432, 0.4961, 0.8772], ["In", "2i", 0.2529, 0.501, 0.3729], ["In", "2i", 0.4977, 0.9981, 0.7637], ["Ga", "1a", 0, 0, 0], ["Sn", "1b", 0, 0, 0.5]]}}, "values": {"formation_energy_eV_per_atom": 0.042, "energy_above_hull_meV_per_atom": 57, "cohesive_energy_eV_per_atom": 2.52, "band_gap_eV": 0.0, "states_at_fermi_level_per_eV_per_atom": 0.42, "unenhanced_sommerfeld_coefficient_mJ_per_K2_per_mol_of_atoms": 0.99, "density_g_per_cm3": 7.03, "volume_Å3_per_atom": 25.91, "magnetic_order": "none", "formation_energy_with_spin_orbit_eV_per_atom": 0.042, "band_gap_with_spin_orbit_eV": 0.0, "states_at_fermi_level_with_spin_orbit_per_eV_per_atom": 0.42, "dimensions_of_bonding": 3, "is_polar": false, "nearest_neighbours_Å": {"In–Ga": 2.92, "In–In": 3.01, "In–Sn": 3.12}, "neighbours": {"In1": "6 In at 3.02 to 3.27 Å and 2 Ga at 3.09 and 3.17 Å", "In2": "6 In at 3.01 to 3.28 Å and 2 Sn at 3.18 Å", "In3": "2 Ga at 2.92 and 3.13 Å, 2 Sn at 3.12 and 3.33 Å and 4 In (2 at 3.15, 1 at 3.20 and 1 at 3.22 Å)", "Ga": "8 In at 2.92 to 3.17 Å [hexagonal bipyramid]", "Sn": "8 In (2 at 3.12, 4 at 3.18 and 2 at 3.33 Å) [hexagonal bipyramid]"}, "lowest_mixture_of_other_formulas": [{"formula": "In", "space_group": "Cmce", "share_of_atoms": 0.75, "formation_energy_eV_per_atom": -0.019, "lies_below_the_elements_reference": true, "structure_is_by_analogy": true}, {"formula": "Ga", "share_of_atoms": 0.125}, {"formula": "Sn", "share_of_atoms": 0.125}], "energy_above_that_mixture_meV_per_atom": 57}, "notes_on_the_results": {"notes": ["The values with spin–orbit coupling rest on a further run, with no atom moved. All the others leave it out. The coupling's change in the states at the Fermi level is only rough, above all near a band's edge, since its tetrahedra aren't corrected for the bands' curvature.", "Started from a learned potential's guess instead, DFT relaxes the crystal into another form, which isn't clearly lower.", "No moments survive from a start with parallel spins."]}, "run_times": {"relaxation_and_ground_state": ["The learned potential PET-MAD, first guess at the structure, which DFT may not use (8 atoms): 11 s on 4 vCPUs (AMD EPYC).", "r²SCAN single point, 4 runs (8 atoms): from 8 s (160 k-points, light settings) to 17 s (168 k-points, light settings) on 4 vCPUs (AMD EPYC), summing to 55 s.", "r²SCAN single point, 3 runs (8 atoms): from 10 s (168 k-points, spin-polarised, light settings) to 15 s (462 k-points) on 16 vCPUs (AMD EPYC), summing to 36 s.", "r²SCAN relaxation, 7 runs (8 atoms): from 7 s (90 k-points, 2 steps) to 62 s (480 k-points, 11 steps) on 16 vCPUs (AMD EPYC), summing to 4.0 min.", "r²SCAN single point with band energies (8 atoms, 240 k-points, bands at 562 k-points): 23 s on 16 vCPUs (AMD EPYC).", "r²SCAN single point with density of states (8 atoms, 96 k-points, 768-point k-mesh for the density of states): 12 s on 16 vCPUs (AMD EPYC).", "r²SCAN+SOC single point with density of states (8 atoms, 96 k-points, 768-point k-mesh for the density of states): 47 s on 16 vCPUs (AMD EPYC).", "Together these used 1.7 vCPU-hours."]}}